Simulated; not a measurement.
{"formula": "C28H16Br4N4", "space_group": "P-1", "property": "electric field gradients and quadrupole couplings", "method": {"name": "r²SCAN+rVV10", "program": "dft", "known_error": "In our tests on 74 crystals, 83 quadrupole couplings of various elements lay typically 10% from the measured ones, and within 25% four times in five, though small ones can be far off."}, "notes": ["The gradients are for atoms at rest. Vzz is the tensor's principal value of largest size. A coupling is the size of eQVzz/h, for the isotope's tabulated quadrupole moment Q (Stone, IAEA, INDC(NDS)-0833, 2021). A site's number counts its element's sites in the structure's order.", "Our tests had no ²H, and no ¹⁴N in a molecule. Where water or a CH₃, NH₃ or NH₄ group turns, a measured coupling is an average, and can be far smaller.", "The remaining notes are on the crystal's structure and ground state.", "In a crystal of molecules, the gap in r²SCAN+rVV10 was typically 35 to 45% narrower than by G₀W₀ in our tests."], "structure": {"cell": {"a": 5.988, "b": 10.023, "c": 10.968, "alpha": 68.4, "beta": 85.05, "gamma": 79.41}, "sites": [["C", "2i", 0.0196, 0.3017, 0.0559], ["C", "2i", 0.0924, 0.8286, 0.6755], ["C", "2i", 0.108, 0.1133, 0.7914], ["C", "2i", 0.1234, 0.1241, 0.2761], ["C", "2i", 0.1629, 0.1763, 0.656], ["C", "2i", 0.1806, 0.1903, 0.139], ["C", "2i", 0.186, 0.6553, 0.8941], ["C", "2i", 0.2427, 0.7211, 0.7592], ["C", "2i", 0.2585, 0.0076, 0.8758], ["C", "2i", 0.3642, 0.5496, 0.3313], ["C", "2i", 0.3695, 0.1338, 0.607], ["C", "2i", 0.4557, 0.5165, 0.4452], ["C", "2i", 0.4689, 0.9761, 0.3088], ["C", "2i", 0.4738, 0.9585, 0.8286], ["H", "2i", 0.0569, 0.8493, 0.1728], ["H", "2i", 0.0638, 0.3502, 0.9529], ["H", "2i", 0.0384, 0.2588, 0.5914], ["H", "2i", 0.1343, 0.8821, 0.5725], ["H", "2i", 0.219, 0.9586, 0.9794], ["H", "2i", 0.3085, 0.5704, 0.9581], ["H", "2i", 0.409, 0.6863, 0.7231], ["H", "2i", 0.4144, 0.1796, 0.5038], ["N", "2i", 0.2686, 0.0183, 0.3585], ["N", "2i", 0.3811, 0.1477, 0.0891], ["Br", "2i", 0.1127, 0.4662, 0.317], ["Br", "2i", 0.4789, 0.6738, 0.1721]], "relaxed_in": "r²SCAN+rVV10", "starting_structure": "a measured one from the Crystallography Open Database"}, "values": {"sites": {"C1": {"Vzz_1e21_V_per_m2": 2.8, "asymmetry": 0.35}, "C2": {"Vzz_1e21_V_per_m2": 3.26, "asymmetry": 0.3}, "C3": {"Vzz_1e21_V_per_m2": 3.18, "asymmetry": 0.19}, "C4": {"Vzz_1e21_V_per_m2": 2.65, "asymmetry": 0.62}, "C5": {"Vzz_1e21_V_per_m2": 3.23, "asymmetry": 0.2}, "C6": {"Vzz_1e21_V_per_m2": 2.69, "asymmetry": 0.66}, "C7": {"Vzz_1e21_V_per_m2": 3.24, "asymmetry": 0.2}, "C8": {"Vzz_1e21_V_per_m2": 3.1, "asymmetry": 0.24}, "C9": {"Vzz_1e21_V_per_m2": 2.74, "asymmetry": 0.39}, "C10": {"Vzz_1e21_V_per_m2": 2.91, "asymmetry": 0.12}, "C11": {"Vzz_1e21_V_per_m2": 2.82, "asymmetry": 0.4}, "C12": {"Vzz_1e21_V_per_m2": -2.03, "asymmetry": 0.18}, "C13": {"Vzz_1e21_V_per_m2": 2.69, "asymmetry": 0.6}, "C14": {"Vzz_1e21_V_per_m2": 2.65, "asymmetry": 0.66}, "H1": {"Vzz_1e21_V_per_m2": 2.86, "asymmetry": 0.07, "isotope": "2H", "quadrupole_coupling_size_MHz": 0.198, "highest_NQR_line_MHz": 0.152}, "H2": {"Vzz_1e21_V_per_m2": 2.86, "asymmetry": 0.06, "isotope": "2H", "quadrupole_coupling_size_MHz": 0.198, "highest_NQR_line_MHz": 0.151}, "H3": {"Vzz_1e21_V_per_m2": 2.88, "asymmetry": 0.06, "isotope": "2H", "quadrupole_coupling_size_MHz": 0.199, "highest_NQR_line_MHz": 0.152}, "H4": {"Vzz_1e21_V_per_m2": 2.66, "asymmetry": 0.06, "isotope": "2H", "quadrupole_coupling_size_MHz": 0.184, "highest_NQR_line_MHz": 0.141}, "H5": {"Vzz_1e21_V_per_m2": 2.93, "asymmetry": 0.07, "isotope": "2H", "quadrupole_coupling_size_MHz": 0.202, "highest_NQR_line_MHz": 0.155}, "H6": {"Vzz_1e21_V_per_m2": 2.9, "asymmetry": 0.06, "isotope": "2H", "quadrupole_coupling_size_MHz": 0.2, "highest_NQR_line_MHz": 0.153}, "H7": {"Vzz_1e21_V_per_m2": 2.88, "asymmetry": 0.06, "isotope": "2H", "quadrupole_coupling_size_MHz": 0.199, "highest_NQR_line_MHz": 0.152}, "H8": {"Vzz_1e21_V_per_m2": 2.91, "asymmetry": 0.06, "isotope": "2H", "quadrupole_coupling_size_MHz": 0.201, "highest_NQR_line_MHz": 0.154}, "N1": {"Vzz_1e21_V_per_m2": -9.83, "asymmetry": 0.41, "isotope": "14N", "quadrupole_coupling_size_MHz": 4.86, "highest_NQR_line_MHz": 4.14}, "N2": {"Vzz_1e21_V_per_m2": -9.02, "asymmetry": 0.35, "isotope": "14N", "quadrupole_coupling_size_MHz": 4.46, "highest_NQR_line_MHz": 3.74}, "Br1": {"Vzz_1e21_V_per_m2": 79.9, "asymmetry": 0.11, "Vzz_axis": "towards a neighbouring C", "isotope": "79Br", "quadrupole_coupling_size_MHz": 596, "highest_NQR_line_MHz": 299}, "Br2": {"Vzz_1e21_V_per_m2": 84.1, "asymmetry": 0.13, "Vzz_axis": "towards a neighbouring C", "isotope": "79Br", "quadrupole_coupling_size_MHz": 628, "highest_NQR_line_MHz": 315}}}, "ground_state": {"method": "r²SCAN+rVV10", "program": "dft", "energy_above_hull_meV_per_atom": 398, "magnetic_order": "none"}, "notes_on_the_results": {"notes": ["By Löwdin's projections, Br1's p orbital along the axis of Vzz holds 1.15 electrons, and the two across it 1.92 each on average; Br2's p orbital along the axis of Vzz holds 1.11 electrons, and the two across it 1.92 each on average. These counts move charge from anions to cations, so they compare only between sites with like neighbours, and to about 0.03 electron. In our tests such counts followed large changes of a gradient, but not always those of about 10%.", "The remaining notes are on the crystal's structure and ground state.", "Its volume ends 6% smaller than in the measured structure from which it began. The calculation leaves out thermal and zero-point expansion."]}, "run_times": {"this_property": ["r²SCAN+rVV10 single point with electric field gradients (52 atoms, 72 k-points): 36 s on 16 vCPUs (Intel Xeon).", "r²SCAN+rVV10 single point (52 atoms, 72 k-points): 45 s on 16 vCPUs (Intel Xeon).", "Together these used 22 vCPU-minutes."]}}